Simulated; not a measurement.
{"formula": "LiCuO", "space_group": "I4/mmm", "property": "orbital make-up of the electronic states", "method": {"name": "r²SCAN, with Löwdin's projections of the states", "program": "our DFT code", "known_error": "In our tests on 61 crystals, our DFT code and VASP agreed within 0.05 eV on a centre and 1 point on a share nine times in ten, but another choice of orbitals often changes a share by 10 to 60% of itself, and typically moves a centre by 0.1 eV, or by 0.3 for an early metal's d and 0.7 for a metal's p."}, "notes": ["Our DFT code projects the states on free atoms' orbitals, made orthogonal by Löwdin's method, and our own script averages over energy, so counts and shares are approximate.", "A shell's centre is the mean energy of the middle 80% of its filled states, over all its element's atoms, and its marks are the means around their 10% and 90% points. Its count includes its share of the bonds, so a formally empty shell has one too.", "What a shell has below the lowest energy that is counted, as in the 2s bands of N, O and F, is left out, so its count can be short.", "Energies are from the valence-band top, and states are counted down to −12 eV. A shell may have gaps between its marks, so its centre is a mean and needn't be a level. Weight in a distant band can pull a mark far out, and the centre too.", "The shares of the highest filled and the lowest empty state are means over any states that are degenerate with them. Those within 0.3 eV can differ, since a flatter band nearby can outweigh that state.", "The remaining notes are on the crystal's structure and ground state.", "r²SCAN puts Cu's and Ag's filled d levels too high, so such a compound's gap is typically 0.8 to 1.5 eV too narrow, and can close."], "caution": "Some of these results are doubtful; see the notes after them.", "values": {"filled_shells": {"Cu 3d": {"electrons_per_atom": 9.6, "centre_eV": -2.05, "lower_mark_eV": -4.2, "upper_mark_eV": -1.0}, "O 2p": {"electrons_per_atom": 5.3, "centre_eV": -4.49, "lower_mark_eV": -6.1, "upper_mark_eV": -1.3}}, "shares_within_0.3_eV_of_the_valence_band_top_percent": {"Cu 3d": 66, "O 2p": 22, "the rest": 13}, "shares_within_0.3_eV_of_the_conduction_band_bottom_percent": {"O 2p": 14, "Cu 3d": 4, "the rest": 81}, "shares_of_the_highest_filled_state_percent": {"Cu 3d": 66, "O 2p": 27, "the rest": 8}, "shares_of_the_lowest_empty_state_percent": {"O 2p": 14, "Cu 3d": 3, "the rest": 83}}, "structure": {"cell": {"a": 8.394, "c": 3.824}, "sites": [["Li", "8i", 0.3518, 0, 0], ["Cu", "8h", 0.3412, 0.3412, 0], ["O", "8j", 0.1904, 0.5, 0]], "relaxed_in": "r²SCAN", "starting_structure": "a measured one from the Crystallography Open Database"}, "ground_state": {"method": "r²SCAN", "program": "our DFT code", "energy_above_hull_meV_per_atom": 0, "magnetic_order": "none"}, "notes_on_the_results": {"notes": ["The rest of the states lies in shells that aren't named, such as most elements' outer s, or in no orbital, as between the atoms. At the conduction-band bottom it is so large that the named shells are a poor description. Most metals' empty p shells aren't projected on, so their neighbours' counts and shares take in part of that weight."]}, "run_times": {"this_property": ["Our DFT code, r²SCAN single point with density of states (12 atoms, 7×7×7 k-mesh, 16×16×16 k-mesh for the density of states): 14 s on 16 vCPUs (AMD EPYC)."]}}